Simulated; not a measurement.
{"material": "amorphous Hf₀.₈Ge₀.₂O₂ on Si", "family": "amorphous insulators on silicon, germanium and other cubic channels", "design": {"channel": "Si", "host": "Hf", "guest": "Ge", "share": 0.2, "nitrogen": 0}, "what": "one periodic stack of amorphous Hf₀.₈Ge₀.₂O₂ and Si(001), with two interfaces", "formula": "Hf32Ge8O96Si88", "method": "A stack is periodic, with two abrupt interfaces on Si(001), and has no native oxide, interlayer, hydrogen or fixed charge. The insulator has just enough extra anions to take the electrons of the faces' cut bonds. The insulator was melted and quenched between the faces by the learned potential PET-MAD, with every mass set to 25 u, under restraints that keep the channel whole, its back bonds free of anions, the anions apart and the film unpolarised. Then r²SCAN relaxed it for up to about eight steps at one k-point, with the channel's inner planes held, and lined up the two sides by the potentials at their atoms. The insulator's edges are medians over 6 cells of the glass alone, which PET-MAD quenched and r²SCAN relaxed. They are from PBE0 with 1/ε∞ of exact exchange, in one snapshot of PET-MAD's zero-point and 300 K vibrations. The channel's edges are HSE06's at r²SCAN's lattice, with the valence edge raised as spin–orbit coupling raises r²SCAN's. The code is our DFT code, but for the channel's lattice and spin–orbit shift and the glass's ε∞, which are VASP's.", "check_against_measurements": {"summary": "This method failed its check, against internal photoemission from one group on 12 channels and photoemission from seven groups on silicon. Between channels, a change in the insulator's conduction edge over the channel's valence edge was 0.68 eV off (root mean square), where 0.5 was allowed and predicting no change gives 0.70. A change of insulator was 0.69 eV off for electrons, against 0.64, and 0.87 for holes, against 0.92. Without silica, both were about twice as far off as predicting no change. Against internal photoemission, the conduction edges of insulators other than silica lay 0.5 eV too low on silicon, on average, and 0.5 eV too high on germanium. Barriers for holes were 0.7 eV too high on average, and Al₂O₃'s and HfO₂'s on silicon 0.9 to 2.3 eV too high. Nine of the alloy channels weren't compared, SiGe among them. The channel's gap, which the barrier for electrons subtracts, is unchecked, as are the density, the permittivity and the bonds.", "properties": {}}, "caveats": ["The potential feels no long-range field, and it sets where the ions near the interface end up, and so the interface's dipole. Melting eight pairs again in r²SCAN moved their mean barriers by up to 0.7 eV, and the standard errors leave that out.", "A stack has a gap if r²SCAN gives it over 0.3 eV at its one k-point. The others are averaged in, and the mean is unsound if they are the majority.", "By our own rule, a cell is partly crystallised if its cations' strongest Bragg peak is over half a perfect crystal's. Glassy ones have 0.15 to 0.4 of it, and some lie between.", "The hybrid's gaps of these glasses can miss those of real films by about 2 eV either way. Silica's is 9.9 eV against a measured 8.9 (Afanas'ev and Stesmans, 2000)."], "against_photoemission": "This very pair wasn't compared. In the check's HfO₂ on Si, the insulator's conduction edge over the channel's valence edge is 0.65 eV below the median of 3 series of measurements (whose values span 0.1 eV), and the barrier for holes is 1.12 eV above the median of 6 series of measurements (whose values span 0.6 eV). In the check's Hf₀.₉Si₀.₁O₂ on Si, the insulator's conduction edge over the channel's valence edge is 0.25 eV below one group's measured value, and the barrier for holes is 0.63 eV above one group's measured value. This design may miss by another amount.", "this_stack": {"electron_barrier_ev": 1.696, "hole_barrier_ev": 3.256, "r2scan_gap_at_one_k_point_ev": 0.121}, "mean_of_all_stacks": {"electron_barrier_ev": 1.753, "hole_barrier_ev": 3.199, "percent_with_a_gap": 60.0}, "partly_crystallised": false, "strongest_bragg_peak_of_the_cations": 0.222, "mean_atom_of_the_channel_faces": {"bonds_to_insulator_anions": 2.0, "bonds_to_insulator_cations": 0.0, "bonds_along_the_face": 0.0, "share_with_under_four_bonds": 0.0}, "largest_force_left_ev_angstrom": 0.044, "quench_ps": 13.8, "structure_from_learned_potential": {"lattice_angstrom": [[10.88, 0.0, 0.0], [0.0, 10.88, 0.0], [0.0, 0.0, 32.815]], "sites_fractional": [["Si", 0.0272, 0.9962, 0.4175], ["Si", 0.3013, 0.3059, 0.4198], ["Si", 0.9724, 0.4912, 0.4169], ["Si", 0.2423, 0.7732, 0.4131], ["Si", 0.4579, 0.9777, 0.4165], ["Si", 0.7768, 0.2743, 0.4148], ["Si", 0.5043, 0.5077, 0.4046], ["Si", 0.7153, 0.702, 0.4199], ["Si", 0.1315, 0.3855, 0.3792], ["Si", 0.3739, 0.1363, 0.3748], ["Si", 0.1223, 0.8799, 0.3666], ["Si", 0.3639, 0.6335, 0.3719], ["Si", 0.6328, 0.3719, 0.37], ["Si", 0.8884, 0.1244, 0.3777], ["Si", 0.6232, 0.872, 0.3811], ["Si", 0.8643, 0.6225, 0.3721], ["Si", 0.0075, 0.2531, 0.3347], ["Si", 0.2534, 0.0082, 0.3307], ["Si", 0.9943, 0.7472, 0.3311], ["Si", 0.2472, 0.5011, 0.3318], ["Si", 0.5019, 0.2482, 0.3311], ["Si", 0.7519, 0.9991, 0.3367], ["Si", 0.5011, 0.7557, 0.3333], ["Si", 0.7507, 0.4993, 0.3291], ["Si", 0.125, 0.125, 0.2901], ["Si", 0.375, 0.375, 0.2901], ["Si", 0.125, 0.625, 0.2901], ["Si", 0.375, 0.875, 0.2901], ["Si", 0.625, 0.125, 0.2901], ["Si", 0.875, 0.375, 0.2901], ["Si", 0.625, 0.625, 0.2901], ["Si", 0.875, 0.875, 0.2901], ["Si", 0.0, 0.0, 0.2487], ["Si", 0.25, 0.25, 0.2487], ["Si", 0.0, 0.5, 0.2487], ["Si", 0.25, 0.75, 0.2487], ["Si", 0.5, 0.0, 0.2487], ["Si", 0.75, 0.25, 0.2487], ["Si", 0.5, 0.5, 0.2487], ["Si", 0.75, 0.75, 0.2487], ["Si", 0.125, 0.375, 0.2072], ["Si", 0.375, 0.125, 0.2072], ["Si", 0.125, 0.875, 0.2072], ["Si", 0.375, 0.625, 0.2072], ["Si", 0.625, 0.375, 0.2072], ["Si", 0.875, 0.125, 0.2072], ["Si", 0.625, 0.875, 0.2072], ["Si", 0.875, 0.625, 0.2072], ["Si", 0.0, 0.25, 0.1658], ["Si", 0.25, 0.0, 0.1658], ["Si", 0.0, 0.75, 0.1658], ["Si", 0.25, 0.5, 0.1658], ["Si", 0.5, 0.25, 0.1658], ["Si", 0.75, 0.0, 0.1658], ["Si", 0.5, 0.75, 0.1658], ["Si", 0.75, 0.5, 0.1658], ["Si", 0.125, 0.125, 0.1243], ["Si", 0.375, 0.375, 0.1243], ["Si", 0.125, 0.625, 0.1243], ["Si", 0.375, 0.875, 0.1243], ["Si", 0.625, 0.125, 0.1243], ["Si", 0.875, 0.375, 0.1243], ["Si", 0.625, 0.625, 0.1243], ["Si", 0.875, 0.875, 0.1243], ["Si", 0.0042, 0.9992, 0.0834], ["Si", 0.2512, 0.2464, 0.0836], ["Si", 0.0072, 0.4948, 0.0829], ["Si", 0.2518, 0.7443, 0.0831], ["Si", 0.5074, 0.9962, 0.0831], ["Si", 0.7521, 0.2495, 0.0801], ["Si", 0.5089, 0.4974, 0.0809], ["Si", 0.7506, 0.7453, 0.0821], ["Si", 0.1285, 0.3654, 0.0404], ["Si", 0.384, 0.1266, 0.0444], ["Si", 0.1243, 0.8683, 0.043], ["Si", 0.3804, 0.6234, 0.0412], ["Si", 0.6357, 0.3786, 0.035], ["Si", 0.8871, 0.1243, 0.0403], ["Si", 0.6277, 0.8704, 0.0395], ["Si", 0.8842, 0.6214, 0.0428], ["Si", 0.9918, 0.2624, 0.9935], ["Si", 0.2722, 0.981, 0.0079], ["Si", 0.9811, 0.7653, 0.9994], ["Si", 0.2757, 0.4731, 0.0028], ["Si", 0.4814, 0.2664, 0.9986], ["Si", 0.7799, 0.9777, 0.0022], ["Si", 0.4739, 0.7728, 0.9976], ["Si", 0.7979, 0.4855, 0.9948], ["Hf", 0.6242, 0.0886, 0.5751], ["Hf", 0.2086, 0.285, 0.655], ["Ge", 0.8242, 0.4271, 0.813], ["O", 0.6901, 0.3351, 0.8037], ["Hf", 0.1356, 0.8103, 0.7721], ["O", 0.3051, 0.6197, 0.6481], ["O", 0.9674, 0.794, 0.5315], ["O", 0.4845, 0.5104, 0.7419], ["O", 0.5343, 0.4635, 0.6559], ["O", 0.0425, 0.213, 0.9485], ["O", 0.1947, 0.2704, 0.8455], ["O", 0.8717, 0.9871, 0.6909], ["O", 0.4774, 0.9911, 0.5773], ["Ge", 0.404, 0.5191, 0.6242], ["Hf", 0.4122, 0.6537, 0.7824], ["Ge", 0.6006, 0.5847, 0.6925], ["Hf", 0.2637, 0.8816, 0.8569], ["O", 0.2627, 0.9054, 0.622], ["O", 0.6019, 0.6013, 0.4282], ["O", 0.3775, 0.371, 0.9884], ["Hf", 0.9244, 0.9273, 0.8614], ["O", 0.8107, 0.5484, 0.7802], ["Hf", 0.9816, 0.2165, 0.7243], ["O", 0.4549, 0.2265, 0.7684], ["Hf", 0.4762, 0.6818, 0.894], ["O", 0.9968, 0.6368, 0.6741], ["O", 0.1348, 0.1271, 0.6925], ["O", 0.5527, 0.8005, 0.6307], ["Hf", 0.7343, 0.106, 0.6761], ["O", 0.5731, 0.0821, 0.6436], ["O", 0.0915, 0.2009, 0.6126], ["O", 0.7679, 0.5274, 0.6865], ["O", 0.8739, 0.8667, 0.9888], ["O", 0.4455, 0.0391, 0.4614], ["Hf", 0.953, 0.831, 0.6687], ["Hf", 0.1741, 0.0412, 0.5935], ["Hf", 0.488, 0.2541, 0.6504], ["O", 0.1397, 0.0511, 0.4449], ["O", 0.7923, 0.7219, 0.4607], ["O", 0.233, 0.0639, 0.8907], ["O", 0.2483, 0.9589, 0.7558], ["O", 0.946, 0.9042, 0.4446], ["Hf", 0.7764, 0.6384, 0.8984], ["O", 0.834, 0.3856, 0.6017], ["O", 0.2923, 0.4826, 0.7926], ["O", 0.9057, 0.7534, 0.882], ["O", 0.9909, 0.9253, 0.7622], ["O", 0.0824, 0.4186, 0.645], ["Hf", 0.4321, 0.9458, 0.6328], ["O", 0.7115, 0.9, 0.5647], ["O", 0.0968, 0.2076, 0.7704], ["O", 0.4973, 0.8214, 0.7748], ["O", 0.0589, 0.6526, 0.751], ["Ge", 0.1132, 0.0764, 0.9295], ["Hf", 0.6516, 0.453, 0.5783], ["O", 0.5911, 0.0544, 0.7998], ["O", 0.9995, 0.5656, 0.4579], ["O", 0.3623, 0.2644, 0.6954], ["O", 0.9918, 0.0618, 0.5612], ["O", 0.1271, 0.8514, 0.6961], ["O", 0.7908, 0.0767, 0.6143], ["O", 0.2084, 0.0532, 0.9709], ["O", 0.2728, 0.2594, 0.4657], ["O", 0.3307, 0.5642, 0.8932], ["Hf", 0.8937, 0.599, 0.7311], ["O", 0.4986, 0.58, 0.832], ["O", 0.6395, 0.0208, 0.7265], ["O", 0.0295, 0.9136, 0.6192], ["O", 0.5955, 0.2776, 0.5991], ["O", 0.3419, 0.369, 0.6224], ["Hf", 0.9749, 0.7453, 0.4739], ["Hf", 0.2791, 0.0866, 0.4818], ["O", 0.3574, 0.8661, 0.4221], ["O", 0.1059, 0.5263, 0.8732], ["O", 0.3506, 0.0264, 0.8178], ["Hf", 0.9081, 0.4299, 0.6568], ["O", 0.1577, 0.7537, 0.4527], ["O", 0.5934, 0.5392, 0.9053], ["O", 0.9759, 0.1064, 0.8438], ["O", 0.2212, 0.4372, 0.7089], ["O", 0.831, 0.7712, 0.7216], ["O", 0.7154, 0.2241, 0.4566], ["Ge", 0.2186, 0.9864, 0.703], ["O", 0.6726, 0.4097, 0.5209], ["O", 0.732, 0.0546, 0.9642], ["O", 0.6537, 0.7592, 0.8787], ["O", 0.008, 0.9701, 0.9148], ["O", 0.8268, 0.15, 0.7487], ["O", 0.6781, 0.2884, 0.8903], ["O", 0.5041, 0.7258, 0.9526], ["Hf", 0.6369, 0.1989, 0.7622], ["O", 0.411, 0.4087, 0.4276], ["O", 0.2474, 0.7865, 0.9067], ["Hf", 0.6473, 0.1355, 0.9175], ["O", 0.7861, 0.5707, 0.9549], ["O", 0.8249, 0.8036, 0.6246], ["Hf", 0.8172, 0.9336, 0.7535], ["O", 0.2867, 0.6964, 0.736], ["Ge", 0.6864, 0.2547, 0.5078], ["O", 0.2098, 0.5282, 0.9636], ["Hf", 0.6197, 0.9255, 0.847], ["O", 0.2731, 0.7453, 0.8131], ["Ge", 0.6794, 0.7746, 0.6001], ["Hf", 0.3629, 0.3772, 0.7455], ["O", 0.7098, 0.6267, 0.5842], ["Hf", 0.5895, 0.4211, 0.8612], ["O", 0.0903, 0.8725, 0.8323], ["Hf", 0.9073, 0.2035, 0.594], ["O", 0.3255, 0.1381, 0.6286], ["O", 0.8849, 0.2372, 0.6642], ["O", 0.5126, 0.0728, 0.8806], ["O", 0.7765, 0.498, 0.8582], ["O", 0.9512, 0.3967, 0.7199], ["Hf", 0.2582, 0.4531, 0.851], ["O", 0.9655, 0.3601, 0.8172], ["O", 0.4203, 0.3344, 0.8599], ["O", 0.8898, 0.3695, 0.9833], ["O", 0.3834, 0.984, 0.6967], ["O", 0.0332, 0.7057, 0.9585], ["O", 0.2385, 0.0535, 0.5378], ["Hf", 0.4454, 0.9858, 0.7612], ["Ge", 0.0533, 0.2235, 0.8214], ["Hf", 0.1549, 0.6338, 0.919], ["O", 0.7823, 0.893, 0.8126], ["O", 0.5658, 0.162, 0.5229], ["O", 0.7462, 0.005, 0.8817], ["Hf", 0.9046, 0.9057, 0.573], ["O", 0.5208, 0.2019, 0.9568], ["O", 0.6278, 0.2492, 0.6994], ["O", 0.3723, 0.882, 0.9913], ["O", 0.8775, 0.3784, 0.4274], ["O", 0.7932, 0.192, 0.5435], ["Hf", 0.1843, 0.6101, 0.6951], ["O", 0.4492, 0.8413, 0.8616], ["O", 0.4812, 0.5317, 0.5789], ["Hf", 0.3609, 0.1567, 0.8583]]}, "structure_after_r2scan": {"lattice_angstrom": [[10.88, 0.0, 0.0], [0.0, 10.88, 0.0], [0.0, 0.0, 32.815]], "sites_fractional": [["Si", 0.0256, 0.9946, 0.4175], ["Si", 0.2996, 0.3071, 0.4201], ["Si", 0.9704, 0.4898, 0.418], ["Si", 0.2398, 0.7696, 0.4136], ["Si", 0.4533, 0.9746, 0.4178], ["Si", 0.7727, 0.2759, 0.4145], ["Si", 0.503, 0.5067, 0.4049], ["Si", 0.7132, 0.7003, 0.4199], ["Si", 0.1296, 0.385, 0.3792], ["Si", 0.3732, 0.1359, 0.3755], ["Si", 0.1209, 0.8789, 0.3665], ["Si", 0.3618, 0.6319, 0.3715], ["Si", 0.6311, 0.3721, 0.3693], ["Si", 0.8855, 0.1237, 0.3781], ["Si", 0.6215, 0.8719, 0.3813], ["Si", 0.8645, 0.6222, 0.3724], ["Si", 0.006, 0.2521, 0.3353], ["Si", 0.2535, 0.0074, 0.3315], ["Si", 0.9938, 0.7462, 0.3313], ["Si", 0.2461, 0.4995, 0.3319], ["Si", 0.5005, 0.2471, 0.3314], ["Si", 0.7511, 0.9981, 0.3367], ["Si", 0.5, 0.7545, 0.3339], ["Si", 0.7507, 0.4993, 0.3295], ["Si", 0.125, 0.125, 0.2901], ["Si", 0.375, 0.375, 0.2901], ["Si", 0.125, 0.625, 0.2901], ["Si", 0.375, 0.875, 0.2901], ["Si", 0.625, 0.125, 0.2901], ["Si", 0.875, 0.375, 0.2901], ["Si", 0.625, 0.625, 0.2901], ["Si", 0.875, 0.875, 0.2901], ["Si", 0.0, 0.0, 0.2487], ["Si", 0.25, 0.25, 0.2487], ["Si", 0.0, 0.5, 0.2487], ["Si", 0.25, 0.75, 0.2487], ["Si", 0.5, 0.0, 0.2487], ["Si", 0.75, 0.25, 0.2487], ["Si", 0.5, 0.5, 0.2487], ["Si", 0.75, 0.75, 0.2487], ["Si", 0.125, 0.375, 0.2072], ["Si", 0.375, 0.125, 0.2072], ["Si", 0.125, 0.875, 0.2072], ["Si", 0.375, 0.625, 0.2072], ["Si", 0.625, 0.375, 0.2072], ["Si", 0.875, 0.125, 0.2072], ["Si", 0.625, 0.875, 0.2072], ["Si", 0.875, 0.625, 0.2072], ["Si", 0.0, 0.25, 0.1658], ["Si", 0.25, 0.0, 0.1658], ["Si", 0.0, 0.75, 0.1658], ["Si", 0.25, 0.5, 0.1658], ["Si", 0.5, 0.25, 0.1658], ["Si", 0.75, 0.0, 0.1658], ["Si", 0.5, 0.75, 0.1658], ["Si", 0.75, 0.5, 0.1658], ["Si", 0.125, 0.125, 0.1243], ["Si", 0.375, 0.375, 0.1243], ["Si", 0.125, 0.625, 0.1243], ["Si", 0.375, 0.875, 0.1243], ["Si", 0.625, 0.125, 0.1243], ["Si", 0.875, 0.375, 0.1243], ["Si", 0.625, 0.625, 0.1243], ["Si", 0.875, 0.875, 0.1243], ["Si", 0.0016, 0.0011, 0.0835], ["Si", 0.2485, 0.2474, 0.0846], ["Si", 0.0036, 0.4974, 0.0829], ["Si", 0.2497, 0.7458, 0.0832], ["Si", 0.5046, 0.9976, 0.083], ["Si", 0.7494, 0.2515, 0.0804], ["Si", 0.5057, 0.4994, 0.0808], ["Si", 0.7489, 0.747, 0.0819], ["Si", 0.1227, 0.364, 0.0418], ["Si", 0.3774, 0.1273, 0.0449], ["Si", 0.1196, 0.8687, 0.0433], ["Si", 0.3748, 0.6236, 0.0406], ["Si", 0.6302, 0.3786, 0.035], ["Si", 0.8812, 0.1253, 0.0405], ["Si", 0.6234, 0.8711, 0.039], ["Si", 0.8813, 0.6235, 0.0417], ["Si", 0.9839, 0.2647, 0.995], ["Si", 0.2647, 0.9827, 0.0086], ["Si", 0.9773, 0.7696, 0.9988], ["Si", 0.2665, 0.4714, 0.0042], ["Si", 0.472, 0.2674, 0.0001], ["Si", 0.774, 0.9806, 0.0021], ["Si", 0.467, 0.775, 0.9981], ["Si", 0.7895, 0.4868, 0.9957], ["Hf", 0.5969, 0.1005, 0.5735], ["Hf", 0.1808, 0.2858, 0.6536], ["Ge", 0.8002, 0.4295, 0.814], ["O", 0.6666, 0.3351, 0.8052], ["Hf", 0.1042, 0.8099, 0.7705], ["O", 0.2688, 0.6142, 0.6466], ["O", 0.9529, 0.7974, 0.5316], ["O", 0.4595, 0.5095, 0.7385], ["O", 0.5028, 0.4701, 0.6541], ["O", 0.0325, 0.213, 0.9499], ["O", 0.1797, 0.2765, 0.8439], ["O", 0.8369, 0.9877, 0.6889], ["O", 0.4496, 0.0059, 0.5751], ["Ge", 0.3717, 0.5204, 0.6215], ["Hf", 0.3782, 0.6538, 0.779], ["Ge", 0.5655, 0.5899, 0.6917], ["Hf", 0.24, 0.8816, 0.8547], ["O", 0.2367, 0.902, 0.6143], ["O", 0.6004, 0.5998, 0.4283], ["O", 0.3699, 0.3726, 0.9883], ["Hf", 0.9022, 0.9328, 0.8617], ["O", 0.7809, 0.5504, 0.781], ["Hf", 0.954, 0.2287, 0.724], ["O", 0.4285, 0.2293, 0.7677], ["Hf", 0.4473, 0.6907, 0.8943], ["O", 0.9586, 0.6365, 0.6722], ["O", 0.1041, 0.1322, 0.6929], ["O", 0.5225, 0.8132, 0.6278], ["Hf", 0.7075, 0.1137, 0.6751], ["O", 0.5436, 0.0929, 0.6428], ["O", 0.0594, 0.2073, 0.6119], ["O", 0.7317, 0.5303, 0.6867], ["O", 0.87, 0.8714, 0.9885], ["O", 0.4346, 0.0311, 0.463], ["Hf", 0.9209, 0.8343, 0.6672], ["Hf", 0.1431, 0.0443, 0.5918], ["Hf", 0.4677, 0.2657, 0.6508], ["O", 0.1388, 0.0515, 0.444], ["O", 0.7896, 0.7204, 0.4609], ["O", 0.2153, 0.0633, 0.8898], ["O", 0.2192, 0.9572, 0.7547], ["O", 0.9442, 0.9033, 0.4447], ["Hf", 0.7493, 0.6434, 0.8995], ["O", 0.8035, 0.396, 0.6012], ["O", 0.2656, 0.4803, 0.7891], ["O", 0.8751, 0.7603, 0.8819], ["O", 0.962, 0.9272, 0.7604], ["O", 0.0547, 0.4261, 0.646], ["Hf", 0.3978, 0.9556, 0.6298], ["O", 0.6853, 0.9104, 0.5628], ["O", 0.0693, 0.2186, 0.7697], ["O", 0.4655, 0.8184, 0.7689], ["O", 0.0247, 0.655, 0.7481], ["Ge", 0.0998, 0.0761, 0.9305], ["Hf", 0.6242, 0.4611, 0.5756], ["O", 0.5637, 0.0544, 0.7985], ["O", 0.9977, 0.5644, 0.4589], ["O", 0.3376, 0.262, 0.6934], ["O", 0.9599, 0.0668, 0.5603], ["O", 0.0948, 0.8583, 0.6939], ["O", 0.7604, 0.0886, 0.6135], ["O", 0.1989, 0.0476, 0.9702], ["O", 0.2662, 0.2634, 0.4659], ["O", 0.3197, 0.5524, 0.8998], ["Hf", 0.8563, 0.6032, 0.731], ["O", 0.4441, 0.5744, 0.8328], ["O", 0.6088, 0.0289, 0.7256], ["O", 0.999, 0.9172, 0.6184], ["O", 0.5672, 0.2874, 0.5972], ["O", 0.3145, 0.3682, 0.6211], ["Hf", 0.9712, 0.7451, 0.4744], ["Hf", 0.2714, 0.0916, 0.4829], ["O", 0.3582, 0.8589, 0.42], ["O", 0.1024, 0.5292, 0.8716], ["O", 0.3257, 0.0262, 0.8161], ["Hf", 0.878, 0.4412, 0.656], ["O", 0.1553, 0.7528, 0.4531], ["O", 0.5705, 0.5471, 0.904], ["O", 0.9583, 0.1106, 0.8424], ["O", 0.1901, 0.4274, 0.7078], ["O", 0.7969, 0.7754, 0.7213], ["O", 0.7033, 0.2277, 0.4554], ["Ge", 0.1861, 0.9909, 0.7028], ["O", 0.648, 0.4185, 0.5184], ["O", 0.7248, 0.0564, 0.9635], ["O", 0.6257, 0.7638, 0.8782], ["O", 0.9945, 0.9721, 0.9135], ["O", 0.8003, 0.1559, 0.7467], ["O", 0.6573, 0.2916, 0.8936], ["O", 0.493, 0.7327, 0.9519], ["Hf", 0.61, 0.2009, 0.7623], ["O", 0.411, 0.4078, 0.4281], ["O", 0.247, 0.7758, 0.9032], ["Hf", 0.6289, 0.1336, 0.9187], ["O", 0.7703, 0.5698, 0.9551], ["O", 0.7945, 0.8076, 0.6226], ["Hf", 0.7883, 0.9374, 0.7526], ["O", 0.2521, 0.6862, 0.733], ["Ge", 0.6642, 0.2635, 0.5055], ["O", 0.1864, 0.5208, 0.9668], ["Hf", 0.5976, 0.9288, 0.8469], ["O", 0.2441, 0.7464, 0.8101], ["Ge", 0.6489, 0.7851, 0.5975], ["Hf", 0.3361, 0.3762, 0.7439], ["O", 0.6754, 0.6371, 0.5807], ["Hf", 0.5706, 0.4193, 0.8637], ["O", 0.0647, 0.8712, 0.8309], ["Hf", 0.8792, 0.2118, 0.5929], ["O", 0.2847, 0.1344, 0.6271], ["O", 0.8563, 0.2463, 0.6639], ["O", 0.493, 0.0726, 0.8805], ["O", 0.7532, 0.5026, 0.8588], ["O", 0.9201, 0.4087, 0.7195], ["Hf", 0.2584, 0.4604, 0.85], ["O", 0.9425, 0.3663, 0.8193], ["O", 0.4049, 0.3305, 0.8597], ["O", 0.8838, 0.3727, 0.9838], ["O", 0.3491, 0.9864, 0.6943], ["O", 0.0298, 0.7156, 0.9569], ["O", 0.2108, 0.0625, 0.5369], ["Hf", 0.4183, 0.9855, 0.7588], ["Ge", 0.0351, 0.232, 0.8217], ["Hf", 0.1483, 0.6255, 0.92], ["O", 0.757, 0.8975, 0.8115], ["O", 0.541, 0.1737, 0.5205], ["O", 0.7272, 0.0075, 0.8812], ["Hf", 0.8788, 0.9083, 0.5711], ["O", 0.5063, 0.1964, 0.9587], ["O", 0.6018, 0.2584, 0.699], ["O", 0.3665, 0.8854, 0.9921], ["O", 0.8736, 0.3785, 0.4283], ["O", 0.7679, 0.2033, 0.5423], ["Hf", 0.1457, 0.5979, 0.6928], ["O", 0.4255, 0.8424, 0.8563], ["O", 0.4504, 0.5341, 0.5767], ["Hf", 0.3407, 0.1556, 0.8569]]}, "definitions": "The barrier for holes is the channel's valence edge less the insulator's, and that for electrons is the insulator's conduction edge less the channel's. By our own rule, the glass's valence edge passes over one filled level for every 20 anions, which in oxides usually puts it 0.2 to 0.7 eV under the highest, and with nitrogen can put it further. Its conduction edge passes over up to as many empty levels that are spread over fewer than ten atoms.", "run_times": ["r²SCAN and HSE06 on the channel's crystal in our DFT code (8 atoms): 26 s on 16 vCPUs (Intel Xeon).", "melt, quench and vibrations of the glass with PET-MAD, 6 runs (105 atoms): 1,122 to 1,193 s each on 4 vCPUs (Intel Xeon).", "r²SCAN relaxation of the glass in our DFT code, 6 runs (105 atoms): 299 to 1,637 s each on 16 vCPUs (Intel Xeon).", "levels of the glass in our DFT code, once with HSE06 and twice with dielectric-dependent PBE0, 6 runs (105 atoms): 559 to 3,301 s each on 16 vCPUs (Intel Xeon).", "melt and quench of the insulator on the channel with PET-MAD, 10 runs (224 atoms): 444 to 1,572 s each on 16 vCPUs (AMD EPYC, Intel Xeon).", "r²SCAN relaxation of the stack in our DFT code, 10 runs (224 atoms): 157 to 998 s each on 16 vCPUs (AMD EPYC, Intel Xeon)."]}